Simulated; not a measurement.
{"formula": "CsEu2Cl6", "space_group": "P-31m", "property": "relaxed structure and formation energy", "method": {"name": "r²SCAN+rVV10", "program": "dft"}, "notes": ["A learned potential took the relaxation's first steps, and DFT finished it. No distortion of lower symmetry was looked for, except any that an order of spins or orbitals brings, so the crystal may be unstable against one.", "The hull is built from a list of measured and predicted phases of these elements, in the same method. Most of those were relaxed by a learned potential and then loosely by DFT, which in a few left the potential's cell as it was.", "The formation energy is relative to bcc Cs, distorted bcc Eu (antiferromagnetic in r²SCAN+rVV10) and Cl₂ molecules.", "Our list of phases has no other structure of this formula, so none was compared.", "r²SCAN can make the volume of a compound of divalent Eu 5% too small."], "caution": "Some of these results are doubtful; see the notes after them.", "structure": {"cell": {"a": 7.343, "c": 7.05}, "sites": [["Cs", "1a", 0, 0, 0], ["Eu", "2d", "1/3", "2/3", 0.5], ["Cl", "6k", 0.3839, 0, 0.2781]], "relaxed_in": "r²SCAN+rVV10", "before_relaxation": {"source": "a guess, made by putting other elements into another crystal's structure, and relaxing or resizing it with learned potentials", "space_group": "P-31m", "cell": {"a": 7.291, "c": 7.578}, "sites": [["Cs", "1a", 0, 0, 0], ["Eu", "2d", "1/3", "2/3", 0.5], ["Cl", "6k", 0.3799, 0, 0.2911]]}}, "values": {"formation_energy_eV_per_atom": -2.59, "energy_above_hull_meV_per_atom": 36, "cohesive_energy_eV_per_atom": 4.08, "band_gap_eV": 0.0, "states_at_fermi_level_per_eV_per_atom": 1.04, "unenhanced_sommerfeld_coefficient_mJ_per_K2_per_mol_of_atoms": 2.46, "density_g_per_cm3": 3.28, "volume_Å3_per_atom": 36.58, "magnetic_order": "ferromagnetic", "kind_of_order_is_decided_in_this_method": false, "net_moment_μB_per_formula_unit": 13.0, "dimensions_of_bonding": 3, "is_polar": false, "nearest_neighbours_Å": {"Eu–Cl": 2.77, "Cs–Cl": 3.43}, "neighbours": {"Cs": "6 Cl at 3.43 Å [CsCl₆ octahedron]", "Eu": "6 Cl at 2.77 Å [EuCl₆ octahedron, angles 80 to 99°]", "Cl": "2 Eu at 2.77 Å (100° apart) and 1 Cs at 3.43 Å"}, "lowest_mixture_of_other_formulas": [{"formula": "Eu2Cl5", "space_group": "C2/c", "share_of_atoms": 0.778, "formation_energy_eV_per_atom": -2.708, "structure_is_by_analogy": true}, {"formula": "CsCl", "space_group": "Pm-3m", "share_of_atoms": 0.222, "formation_energy_eV_per_atom": -2.341, "structure_is_from": "the Materials Project"}], "energy_above_that_mixture_meV_per_atom": 36}, "notes_on_the_results": {"notes": ["The states at the Fermi level are averaged over about 0.1 eV. Its bands overlap so little that this average may be what gives it most of them, so they and the Sommerfeld coefficient are only rough.", "Through its 6 Cl, Eu shares edges with 3 Eu. That count leaves out Cs.", "The magnetic order is undecided, since the lowest states are too close to rank with confidence.", "Any gap is under 0.05 eV, as the valence and conduction bands touch or nearly do. r²SCAN puts europium's filled 4f states too high, which often closes a gap, and then makes its magnetic order unreliable. In that functional the crystal's electrons nearly fill whole bands, so the real one may well be a semiconductor.", "r²SCAN+rVV10 can choose the wrong magnetic order in a metal."], "on_the_method": {"known_error": "On compounds with a large volume per atom in our tests, it missed measured formation enthalpies by 0.06 eV per atom and volumes by 1.7% on average. Its competing phases and elements may have used any of our builds. Put on one zero, their energies agreed within 0.13 meV per atom in nine of ten, but about one magnetic run in fifty ended in another state."}}, "run_times": {"relaxation_and_ground_state": ["The learned potential PET-OMat, first guess at the structure, which DFT may not use (9 atoms): 11 s on 4 vCPUs (Intel Xeon).", "r²SCAN+rVV10 single point, 5 runs (9 atoms, spin-polarised): from 9 s to 23 s (both of those: 4×4×4 k-mesh, light settings) on 4 vCPUs (Intel Xeon), summing to 83 s.", "r²SCAN+rVV10 single point, 13 runs (spin-polarised, light settings): from 4 s to 24 s (both of those: 18 atoms, 32 k-points) on 16 vCPUs, summing to 2.8 min.", "r²SCAN+rVV10 relaxation, 6 runs (spin-polarised): from 15 s (9 atoms, 392 k-points, 2 steps) to 55 s (18 atoms, 75 k-points, 7 steps) on 16 vCPUs (Intel Xeon), summing to 2.9 min.", "r²SCAN+rVV10 single point with band energies, 2 runs (9 atoms, 392 k-points, spin-polarised): 17 s (bands at 3 k-points) and 30 s (bands at 97 k-points) on 16 vCPUs (Intel Xeon).", "Together these used 1.8 vCPU-hours."]}}